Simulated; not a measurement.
{"formula": "Sc6MnBi2", "space_group": "P-62m", "property": "plasma frequency and Fermi velocity", "method": {"name": "r²SCAN", "program": "The DFT code and BoltzTraP2 26.3.1", "known_error": "In our tests on 28 metals, its plasma frequencies missed the measured ones by 13% in the median and were mostly too high, most of all in the magnets Fe and FeSn, at 1.7 and 2.6 times the measured."}, "notes": ["BoltzTraP2 interpolated the bands from 108 irreducible k-points. The sums over the Fermi surface are at 300 K, without spin–orbit coupling. The plasma frequency is Drude's, unscreened. All electrons are taken to have one mean free path λ, which isn't calculated. Correlations that make electrons heavier are left out.", "These are the figures of the magnetic order that is given, and can change much with that order.", "The remaining notes are on the crystal's structure and ground state.", "r²SCAN can give a metal moments that are too large, or that the real one lacks, and can choose the wrong order."], "values": {"plasma_frequency_eV": 1.49, "rms_fermi_velocity_1e5_m_per_s": 2.14, "resistivity_times_mean_free_path_1e-16_ohm_m2": 50.3, "lowest_plasma_frequency_eV": 1.3, "highest_plasma_frequency_eV": 1.8, "resistivity_times_mean_free_path_along_best_axis_1e-16_ohm_m2": 34.6, "resistivity_times_mean_free_path_along_worst_axis_1e-16_ohm_m2": 65.0, "spin_polarisation_of_current_percent": 9}, "structure": {"cell": {"a": 7.689, "c": 4.181}, "sites": [["Sc", "3f", 0.3941, 0, 0], ["Sc", "3g", 0.7669, 0, 0.5], ["Mn", "1a", 0, 0, 0], ["Bi", "2d", "1/3", "2/3", 0.5]], "relaxed_in": "r²SCAN", "starting_structure": "a calculated one, made by putting other elements into a structure from the Materials Project or the Crystallography Open Database and relaxing it with the learned potential PET-OMat"}, "ground_state": {"method": "r²SCAN", "program": "dft", "energy_above_hull_meV_per_atom": 0, "magnetic_order": "ferrimagnetic"}, "notes_on_the_results": {"notes": ["The plasma frequency is 1.30 eV in the ab plane and 1.80 along c, with a root mean square of 1.49.", "The resistivity times λ is 65.0 × 10⁻¹⁶ Ω m² in the ab plane and 34.6 along c, with a harmonic mean of 50.3.", "The mean plasma frequency is 1.10 eV for the majority spin and 1.00 eV for the minority spin, which add in squares. In these sums the two spins have 0.25 and 0.19 states per eV and atom, with root-mean-square velocities of 2.10 and 2.19 × 10⁵ m/s. With one relaxation time, the current's spin polarisation is 9%, in favour of the majority spin."]}, "run_times": {"this_property": ["r²SCAN single point with band energies, 3 runs (9 atoms, 588 k-points, spin-polarised): from 28 s (bands at 42 k-points) to 61 s (bands at 320 k-points) on 16 vCPUs (AMD EPYC), summing to 2.2 min.", "BoltzTraP2, band interpolation and Boltzmann transport, 2 runs (9 atoms): 6 s (12 bands, 42 irreducible k-points) and 6 s (13 bands, 108 irreducible k-points) on 4 vCPUs (AMD EPYC).", "Together these used 36 vCPU-minutes."]}}